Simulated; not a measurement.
{"formula": "SrSn3Te4", "space_group": "Cmmm", "property": "orbital make-up of the electronic states", "method": {"name": "r²SCAN+rVV10, with Löwdin's projections of the states", "program": "our DFT code", "known_error": "In our tests on 61 crystals, our DFT code and VASP agreed within 0.05 eV on a centre and 1 point on a share nine times in ten, but another choice of orbitals often changes a share by 10 to 60% of itself, and typically moves a centre by 0.1 eV, or by 0.3 for an early metal's d and 0.7 for a metal's p."}, "notes": ["Our DFT code projects the states on free atoms' orbitals, made orthogonal by Löwdin's method, and our own script averages over energy, so counts and shares are approximate.", "A shell's centre is the mean energy of the middle 80% of its filled states, over all its element's atoms, and its marks are the means around their 10% and 90% points. Its count includes its share of the bonds, so a formally empty shell has one too.", "Energies are from the valence-band top, and states are counted down to −17 eV. A shell may have gaps between its marks, so its centre is a mean and needn't be a level. Weight in a distant band can pull a mark far out, and the centre too.", "The shares of the highest filled and the lowest empty state are means over any states that are degenerate with them. Those within 0.3 eV can differ, since a flatter band nearby can outweigh that state.", "The rest of the states lies in shells that aren't named, such as most elements' outer s, or in no orbital, as between the atoms. Most metals' empty p shells aren't projected on, so their neighbours' counts and shares take in part of that weight.", "The empty d shell of Sr is projected on for the shares, and not for the counts.", "The d shell of Sr is wide enough to take in part of the neighbours' states, so its weight in the filled states can be too high.", "These states are calculated without spin–orbit coupling, which would split Sn 5p and Te 5p, and could mix or swap the make-up of the band edges.", "The remaining notes are on the crystal's structure and ground state.", "The ground state's two gaps alone don't show whether spin–orbit coupling has inverted the bands.", "With spin–orbit coupling a gap in r²SCAN+rVV10 is usually too narrow, unless the bands are inverted, so it needn't be nearer the real one than the gap without."], "caution": "Some of these results are doubtful; see the notes after them.", "structure": {"cell": {"a": 9.126, "b": 12.884, "c": 4.541}, "sites": [["Sr", "2a", 0, 0, 0], ["Sn", "2b", 0.5, 0, 0], ["Sn", "4f", 0.25, 0.25, 0.5], ["Te", "4h", 0.2579, 0, 0.5], ["Te", "4i", 0, 0.2541, 0]], "relaxed_in": "r²SCAN+rVV10", "starting_structure": "a calculated one from the Alexandria database"}, "values": {"filled_shells": {"Sn 5s": {"electrons_per_atom": 1.9, "centre_eV": -6.36, "lower_mark_eV": -9.2, "upper_mark_eV": -1.1}, "Sn 5p": {"electrons_per_atom": 1.9, "centre_eV": null, "lower_mark_eV": null, "upper_mark_eV": -1.8}, "Te 5s": {"electrons_per_atom": 1.8, "centre_eV": -11.44, "lower_mark_eV": -12.1, "upper_mark_eV": -8.7}, "Te 5p": {"electrons_per_atom": 4.6, "centre_eV": -2.76, "lower_mark_eV": -5.6, "upper_mark_eV": -1.1}}, "shares_within_0.3_eV_of_the_valence_band_top_percent": {"Te 5p": 45, "Sn 5s": 33, "Sn 5p": 10, "Sr 4d": 9, "Te 5s": 1, "the rest": 2}, "shares_within_0.3_eV_of_the_conduction_band_bottom_percent": {"Sn 5p": 80, "Te 5s": 11, "Te 5p": 4, "the rest": 4}, "shares_of_the_highest_filled_state_percent": {"Te 5p": 49, "Sn 5s": 39, "Sr 4d": 11, "the rest": 1}, "shares_of_the_lowest_empty_state_percent": {"Sn 5p": 79, "Te 5s": 17, "the rest": 4}}, "ground_state": {"method": "r²SCAN+rVV10", "program": "our DFT code", "energy_above_hull_meV_per_atom": 42, "magnetic_order": "none"}, "notes_on_the_results": {"notes": ["Part of Sn 5p lies far down, among the s bands, which pull its lower mark down to −10.5 eV, and can pull its centre too, which comes out at −3.98 eV, so neither is given as a value.", "At the valence-band top the band is so light that few k-points lie near it, so the shares within 0.3 eV of it may be off by 10 points.", "The remaining notes are on the crystal's structure and ground state.", "In r²SCAN+rVV10, a gap as narrow as this crystal's is often half the real one, or less."]}, "run_times": {"this_property": ["Our DFT code, r²SCAN+rVV10 single point with density of states, 2 runs (8 atoms, 112 k-points, 768-point k-mesh for the density of states): 22 to 23 s each on 16 vCPUs (AMD EPYC).", "Of these, the runs added for the analysis of the shells (methods run: r²SCAN+rVV10) used 6.1 vCPU-minutes.", "Of these, the runs added for the analysis of the band edges (methods run: r²SCAN+rVV10) used 5.9 vCPU-minutes.", "A calculation may also rest on runs that weren't added for it."]}}